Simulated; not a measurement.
{"formula": "Ag2Zn5", "space_group": "R-3m", "property": "plasma frequency and Fermi velocity", "method": {"name": "r²SCAN", "program": "The DFT code and BoltzTraP2 26.3.1", "known_error": "In our tests on 28 metals, its plasma frequencies missed the measured ones by 13% in the median and were mostly too high, most of all in the magnets Fe and FeSn, at 1.7 and 2.6 times the measured."}, "notes": ["BoltzTraP2 interpolated the bands from 517 irreducible k-points. The sums over the Fermi surface are at 300 K, without spin–orbit coupling. The plasma frequency is Drude's, unscreened. All electrons are taken to have one mean free path λ, which isn't calculated. Correlations that make electrons heavier are left out."], "values": {"plasma_frequency_eV": 8.28, "rms_fermi_velocity_1e5_m_per_s": 14.0, "resistivity_times_mean_free_path_1e-16_ohm_m2": 10.4, "lowest_plasma_frequency_eV": 7.72, "highest_plasma_frequency_eV": 8.55, "resistivity_times_mean_free_path_along_best_axis_1e-16_ohm_m2": 9.92, "resistivity_times_mean_free_path_along_worst_axis_1e-16_ohm_m2": 11.5}, "structure": {"cell": {"a": 4.381, "c": 18.997}, "sites": [["Ag", "6c", 0, 0, 0.1368], ["Zn", "3a", 0, 0, 0], ["Zn", "6c", 0, 0, 0.2828], ["Zn", "6c", 0, 0, 0.4259]], "relaxed_in": "r²SCAN", "starting_structure": "a calculated one from the Alexandria database"}, "ground_state": {"method": "r²SCAN", "program": "dft", "energy_above_hull_meV_per_atom": 70, "magnetic_order": "none"}, "notes_on_the_results": {"notes": ["The plasma frequency is 8.55 eV in the ab plane and 7.72 along c, with a root mean square of 8.28. On their own k-mesh, these sums have 0.20 states per eV and atom at the Fermi level.", "The resistivity times λ is 9.92 × 10⁻¹⁶ Ω m² in the ab plane and 11.5 along c, with a harmonic mean of 10.4.", "The remaining notes are on the crystal's structure and ground state.", "Another structure of this formula, one from Alexandria in space group C2/m, lies 35 meV per atom below the crystal."]}, "run_times": {"this_property": ["r²SCAN single point with band energies, 2 runs (7 atoms, 500 k-points): 12 s (bands at 98 k-points) and 14 s (bands at 213 k-points) on 4 vCPUs (Intel Xeon).", "r²SCAN single point with band energies, 3 runs (7 atoms, 500 k-points): from 6 s to 10 s (both of those: bands at 320 k-points) on 16 vCPUs (Intel Xeon), summing to 25 s.", "BoltzTraP2, band interpolation and Boltzmann transport, 3 runs (7 atoms, 6 bands): from 11 s (517 irreducible k-points) to 14 s (213 irreducible k-points) on 4 vCPUs (AMD EPYC), summing to 39 s.", "Together these used 11 vCPU-minutes."]}}